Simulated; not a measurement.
{"formula": "Cd4Te3Se", "space_group": "Pmm2", "property": "large polarons", "method": {"name": "r²SCAN+rVV10, by Fröhlich's model and Feynman's solution of it, from the band masses, the Born charges and the vibrations at Γ, with the response to a field in r²SCAN", "program": "dft", "known_error": "In our tests on six simple semiconductors and halides, the electrons' coupling lay within 20% of the value that follows from measurements in five (listed by Devreese, arXiv:cond-mat/0004497) and was half of it in CuCl (whose measured phonon we took from memory), and holes, edges of d or f bands and compounds of Pb, Bi or Po weren't tested."}, "notes": ["Spin–orbit coupling is left out. Where an edge is made of the levels of Te or Se, other than s levels, it can change that carrier's mass severalfold, and the other values change with the mass.", "Masses are in electron masses, at the polar phonons' energy from each band edge, and α is the Fröhlich coupling. The model leaves out short-range forces, which can trap a carrier whatever its α.", "The remaining notes are on the crystal's structure and ground state.", "Without spin–orbit coupling, a narrow gap in r²SCAN+rVV10 of a compound of Sb, Te, Hg or Tl can be too wide as well as too narrow.", "With spin–orbit coupling a gap in r²SCAN+rVV10 is usually too narrow, so it needn't be nearer the real one than the gap without."], "caution": "Some of these results are doubtful; see the notes after them.", "values": {"electron_frohlich_coupling": 0.307, "electron_polaron_binding_meV": 6.7, "electron_polaron_mass_m_e": 0.096, "hole_frohlich_coupling": 0.708, "hole_polaron_binding_meV": 15, "hole_polaron_mass_m_e": 0.44, "mean_longitudinal_polar_phonon_meV": 22}, "structure": {"cell": {"a": 4.538, "b": 9.083, "c": 6.397}, "sites": [["Cd", "1a", 0, 0, 0], ["Cd", "1b", 0, 0.5, 0.0345], ["Cd", "2h", 0.5, 0.2619, 0.4997], ["Te", "1c", 0.5, 0, 0.2599], ["Te", "2g", 0, 0.258, 0.7591], ["Se", "1d", 0.5, 0.5, 0.2576]], "relaxed_in": "r²SCAN+rVV10", "starting_structure": "a calculated one from the Materials Project"}, "ground_state": {"method": "r²SCAN+rVV10", "program": "dft", "energy_above_hull_meV_per_atom": 8, "magnetic_order": "none"}, "notes_on_the_results": {"notes": ["ε∞ is 7.32 and ε₀ is 10.5, and 1/ε∞ − 1/ε₀, as a mean over directions, is 0.0410. The longitudinal polar modes that screen most lie at about 21 meV.", "Electrons, at Γ: the conductivity mass is 0.091, and α uses ⟨√m⟩² = 0.089. Summed over the polar modes, α is 0.31, and with a mean phonon of 22 meV the length √(ħ/2mω) is 44.3 Å. The polaron is bound by 6.7 meV, and its mass is 0.096.", "Holes, at Γ: the conductivity mass is 0.36, and α uses ⟨√m⟩² = 0.48. Summed over the polar modes, α is 0.71, and with a mean phonon of 22 meV the length √(ħ/2mω) is 19.2 Å. The polaron is bound by 15.5 meV, and its mass is 0.44. With the band's anisotropy, the coupling adds to the polaron's mass, to first order, as α = 1.13 would in a round band. By direction and band, the masses run from about 0.079 to 5.7 or more, so one mass stands for them only roughly.", "Each band within 0.12 eV of an edge is calculated out to 0.4 Å⁻¹ from it, and interpolated smoothly between the calculated directions. The conductivity mass is from the carriers' mean squared speed in those bands, by Boltzmann's weights. Their kT is set to two fifths of the phonons' energy, so that a parabolic band's current would be carried at that energy.", "For the coupling and the range of masses, a band is taken as a parabola in each direction, which understates α and the polaron's mass where it flattens further out. Where it doesn't reach the phonons' energy, the parabola is fitted where it comes nearest to that, and is rough. In the coupling, a split-off band counts by its Boltzmann factor at 300 K, or is left out if it's over 0.04 eV away and flat in some direction. A polaron's mass is the conductivity mass times the factor that Feynman's whole solution gives for the ellipsoid that best fits its band.", "With so narrow a calculated gap, ε∞ and a light band's mass can be far off, and the polarons' values with them.", "The remaining notes are on the crystal's structure and ground state.", "Learned potentials relaxed some other structures of this formula and put them higher, and DFT didn't calculate them, so one may still be lower."]}, "run_times": {"this_property": ["r²SCAN+rVV10 finite-difference Γ-point phonons with their ground state (8 atoms, 96 k-points): 3.9 min on 16 vCPUs (AMD EPYC).", "r²SCAN DFPT permittivity and Born charges with their ground state (8 atoms, 96 k-points, 1,120-point k-mesh for the field's response in a reduced basis): 3.5 min on 16 vCPUs (AMD EPYC).", "r²SCAN+rVV10 single point with band energies (8 atoms, 96 k-points, bands at 56 k-points): 23 s on 16 vCPUs (Intel Xeon).", "r²SCAN+rVV10 single point with band energies, 2 runs (8 atoms, 96 k-points): 28 s (bands at 6 k-points) and 3.4 min (bands at 169 k-points) on 4 vCPUs (Intel Xeon).", "Together these used 2.3 vCPU-hours."]}}